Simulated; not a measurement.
{"formula": "PbS", "space_group": "Fm-3m", "property": "the elastic constants, and the bulk, shear and Young's moduli, in HSE06+D3", "method": {"name": "small strains in HSE06, starting from the crystal as relaxed in HSE06+D3", "program": "dft", "run_in": "HSE06+D3", "as_run": ["The DFT code strained the relaxed crystal in HSE06+D3. Its stresses are corrected for a coarse k-mesh by runs of r²SCAN+rVV10."], "in_general": "The crystal is relaxed in HSE06, with D3 dispersion if its ground state is in HSE06+D3 or has layers, chains or molecules, and strained slightly along each independent direction, in its magnetic order. Each cell's atoms are relaxed on a coarse k-mesh, and r²SCAN's change of stress on a fine one corrects for that, except in magnetic, correlated or nearly gapless insulators. The moduli are Hill's means at 0 K. The DFT code relaxes the crystal and each strained cell's atoms, and gives the stresses. Our own scripts combine them and fit the constants."}, "notes": ["The DFT code strained the relaxed crystal in HSE06+D3. Its stresses are corrected for a coarse k-mesh by runs of r²SCAN+rVV10."], "caution": "Some of these results are doubtful; see the notes after them.", "structure": {"cell": {"a": 5.871}, "sites": [["Pb", "4a", 0, 0, 0], ["S", "4b", 0.5, 0.5, 0.5]], "relaxed_in": "HSE06+D3", "starting_structure": "a measured one from the Crystallography Open Database"}, "values": {"bulk_modulus_in_HSE06+D3_in_GPa": 64, "shear_modulus_in_HSE06+D3_in_GPa": 36, "Young's_modulus_in_HSE06+D3_in_GPa": 90}, "notes_on_the_results": {"notes": ["Elastic constants in GPa (atoms relaxed under strains of about 1%): C₁₁ = 164, C₁₂ = 14.6, C₄₄ = 20.7.", "A polycrystal, by Hill's mean: bulk modulus 64.3 GPa, shear modulus 35.7 GPa, Young's modulus 90.4 GPa, Poisson's ratio 0.27. The crystal is so anisotropic that the mean is only a rough guide, since Reuss's and Voigt's bounds put the shear modulus between 29.1 and 42.3 GPa.", "Held at the hybrid's lattice and not its own, and with its atoms relaxed, r²SCAN+rVV10 gives a bulk modulus of 70.6 GPa and a shear modulus of 35.2 GPa."]}, "run_times": {"this_calculation": ["r²SCAN+rVV10 relaxation in a fixed cell for the elastic constants (2 atoms, 20×20×20 k-mesh, 1 step): 7 s on 4 vCPUs (Intel Xeon).", "r²SCAN+rVV10 relaxation in a fixed cell for the elastic constants, 2 runs (2 atoms, 20×20×20 k-mesh, 1 step): 8 to 24 s each on 16 vCPUs (Intel Xeon).", "HSE06+D3 relaxation in a fixed cell for the elastic constants, 2 runs (2 atoms, 6×6×6 k-mesh, 1 step): 7 to 8 s each on 16 vCPUs (Intel Xeon).", "r²SCAN+rVV10 single point for the elastic constants, 4 runs (2 atoms): from 2 s (6×6×6 k-mesh) to 15 s (20×20×20 k-mesh) on 4 vCPUs (Intel Xeon), summing to 35 s.", "Together these used 15 vCPU-minutes."]}}